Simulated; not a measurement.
{"formula": "Tb2O2Se", "space_group": "P-3m1", "property": "Bader charges", "method": {"name": "r²SCAN, with Bader's analysis of the density", "program": "our DFT code", "known_error": "In our tests on ten compounds of lanthanides with 4f in the core, our DFT code's charge on the lanthanide was 0.03 to 0.08 e higher than VASP's, and no other element's differed by more."}, "notes": ["A Bader charge is not an oxidation state: in a salt it's usually smaller, and in an alloy it also counts how the atoms share the space.", "Our own script averages the atoms' charges, and gives any maximum of the density on a bond between two like atoms of a non-metal or metalloid to those atoms.", "The remaining notes are on the crystal's structure and ground state.", "Tb is calculated as trivalent, with its 4f electrons held in the core, so their moment and levels are left out. Its PAW file is pslibrary's, regenerated with an added f projector that was set by agreement with VASP.", "Tb's filled 4f level can really lie above the anions' bands, and narrow the gap greatly.", "The gap in r²SCAN is usually too narrow, unless a real 4f level lies inside it."], "structure": {"cell": {"a": 3.85, "c": 6.822}, "sites": [["Tb", "2d", "1/3", "2/3", 0.2907], ["O", "2d", "1/3", "2/3", 0.6253], ["Se", "1a", 0, 0, 0]], "relaxed_in": "r²SCAN", "starting_structure": "a calculated one from the Materials Project"}, "values": {"mean_charges_e": {"Tb": 2.08, "O": -1.41, "Se": -1.34}, "mean_basin_volumes_Å3": {"Tb": 14.8, "O": 14.2, "Se": 29.6}}, "ground_state": {"method": "r²SCAN", "program": "our DFT code", "energy_above_hull_meV_per_atom": 0, "magnetic_order_without_4f_moments": "none"}, "run_times": {"this_property": ["Our DFT code, r²SCAN single point with Bader charges (5 atoms, 450 k-points): 9 s on 4 vCPUs (Intel Xeon)."]}}